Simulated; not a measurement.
{"formula": "Tl4Mn3Cl10", "space_group": "I4/mmm", "property": "refractive index and optical absorption", "method": {"name": "r²SCAN+U+rVV10 by independent particles, moved to HSE06's gap, without excitons, local fields, phonons or spin–orbit coupling", "program": "dft", "known_error": "We have no test on magnets, and in our tests on 54 other crystals with direct gaps over 1.2 eV, it missed the refractive index measured below the gap by 3% on average."}, "notes": ["In a magnet one shift for all transitions is crude, and those within an ion's own shell, which colour many such crystals, are missing. If p, d or f levels of Tl form a band edge, spin–orbit coupling mixes them, which can brighten a weak or forbidden transition, though not one that parity forbids.", "Spin–orbit coupling, which is left out, narrows the band gap by an estimated 0.31 eV, and may move the onsets by as much.", "The onsets share the error of HSE06's gap. In our tests on 44 magnetic insulators of 3d metals, HSE06 missed the measured gap, mostly an edge of absorption, by 0.7 eV on average, and was usually too wide.", "The remaining notes are on the crystal's structure and ground state.", "In our tests on five chlorides and bromides, the gap in r²SCAN with a U was up to 1.5 eV too narrow.", "With spin–orbit coupling a gap in r²SCAN+U+rVV10 is usually too narrow, so it needn't be nearer the real one than the gap without.", "r²SCAN+U+rVV10 can choose the wrong magnetic order, or give one to a crystal that really has none."], "caution": "Some of these results are doubtful; see the notes after them.", "values": {"refractive_index_at_long_wavelengths": 1.97, "electronic_permittivity": 3.89, "refractive_index_at_589_nm": 2.02, "refractive_index_at_589_nm_by_polarisation": {"across c": 2.02, "along c": 2.03}, "birefringence_at_long_wavelengths": 0.016, "birefringence_at_589_nm": 0.018, "abbe_number": 27, "onset_of_direct_absorption_at_1_per_μm_eV": 4.92, "onset_above_band_gap_eV": 0.23, "onset_of_direct_absorption_at_10_per_μm_eV": 5.42, "direct_absorption_at_589_nm_per_μm": 0, "efficiency_of_an_ideal_solar_cell_0.5_μm_thick_by_direct_absorption_percent": 0.0}, "structure": {"cell": {"a": 4.984, "c": 35.56}, "sites": [["Tl", "4e", 0, 0, 0.2993], ["Tl", "4e", 0, 0, 0.4316], ["Mn", "2a", 0, 0, 0], ["Mn", "4e", 0, 0, 0.142], ["Cl", "4c", 0, 0.5, 0], ["Cl", "4e", 0, 0, 0.0702], ["Cl", "4e", 0, 0, 0.2114], ["Cl", "8g", 0, 0.5, 0.1384]], "relaxed_in": "r²SCAN+U+rVV10 (U = 1.7 eV on Mn)", "starting_structure": "a calculated one from the Alexandria database"}, "ground_state": {"method": "r²SCAN+U+rVV10", "program": "dft", "energy_above_hull_meV_per_atom": 16, "magnetic_order": "antiferromagnetic"}, "notes_on_the_results": {"notes": ["Every transition is moved up by 0.70 eV, which makes the least direct gap 4.77 eV, as in HSE06. The band gap in HSE06 is 4.69 eV, and without phonons nothing is absorbed between the two.", "The transition across r²SCAN+U+rVV10's least direct gap is weak: its Kane energy 2|p|²/m is 0.27 eV, as a mean over polarisations (0.35 across c and 0.10 along c). That is summed over the 2 transitions within about 0.03 eV of the lowest. The first transition at that point whose mean Kane energy is 1 eV or more lies 0.47 eV higher.", "The polarisations' onsets lie close together: their spread, from where one reaches 1 per μm to where all do, is 0.08 eV.", "Up to 12 eV, the mean ε₂, smoothed by 0.1 eV, has a peak of 9.2 at 6.8 eV.", "The order of its spins splits polarisations that the given structure makes alike, so the spread of the onsets is unsure, and the birefringence may owe something to that order.", "The remaining notes are on the crystal's structure and ground state.", "The ground state's band edges weren't searched for again with spin–orbit coupling, so its gap with that may be too wide."]}, "run_times": {"this_property": ["HSE06 single point with band energies (34 atoms, 9 k-points, bands at 7 k-points, spin-polarised): 65 s on 32 vCPUs (Intel Xeon).", "r²SCAN+U+rVV10 single point with independent-particle optics (34 atoms, 60 k-points, 30-point k-mesh for the optics, 356 bands, k·p interpolation between the k-points, spin-polarised): 4.8 min on 16 vCPUs (Intel Xeon).", "r²SCAN+U+rVV10 single point with independent-particle optics (34 atoms, 60 k-points, 1 k-point for the optics, 109 empty bands, spin-polarised): 2.2 min on 16 vCPUs (Intel Xeon).", "Together these used 2.4 vCPU-hours."]}}